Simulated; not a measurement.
{"material": "V₂Ga₅ on ZnO(0001)", "family": "contacts to zinc oxide and gallium oxide", "design": {"semiconductor": "ZnO", "face": "(0001)", "contact": "V2Ga5"}, "name": "V₂Ga₅ on ZnO(0001)", "semiconductor": "ZnO", "semiconductor_face": "(0001)", "contact": "V2Ga5", "contact_structure": "relaxed from COD 9008112", "contact_space_group": "P4/mbm", "spin": "none, so any magnetic order is left out", "terminating_element": null, "segregated_element": null, "method": "Periodic cells of alternating semiconductor and contact, each with two interfaces and its own orientation of the contact, which takes the strain. The learned potential PET-MAD chose each cell's endings and arrangement. Our DFT code then relaxed all but the semiconductor's middle in r²SCAN (PAW, 480 eV). A barrier joins r²SCAN's Fermi level to the bulk's HSE06 band edges through the electrostatic potential in that middle, with spin–orbit coupling in the valence edge. It is the named face's, and the interface energy is the mean of that face's and the opposite one's. The interface energy is against the bulk semiconductor and the strained contact, whose strain energy is the learned potential's, at the chemical potentials given, which are in the middle of any range that is left free, and against the pure element for any added atoms. That with no reservoir has each cell at the potentials that favour it least, of those that the two crystals allow. A relaxation has settled once its forces are under 0.12 eV/Å and the next step promises under 0.03 eV, or once they are under 0.35 eV/Å and two steps have gained under 0.03 eV.", "check_against_measurements": {"summary": "This method failed its comparison with measurements on such contacts. Against published electron barriers of 28 contacts on ZnO and β-Ga₂O₃, it was 0.57 eV off (root mean square), and 0.28 eV too low on average. The difference between two contacts was 0.75 eV off, which is worse than the 0.25 eV of predicting none, as it makes barriers vary with the metal far more than measured ones do. Compounds and interface energies are unchecked. That comparison came before the search was made to favour stoichiometric faces, and a rerun of most of its cases was still worse than predicting none. The calculated gaps of ZnO and β-Ga₂O₃ are only 2.50 and 4.19 eV, against a measured 3.35 (as quoted in Allen's thesis, University of Canterbury, 2008) and 4.88 (as quoted by Mock et al., Physical Review B 96, 245205, 2017), so hole barriers are probably too low. So these values are this method's, and aren't known to be a real contact's.", "properties": {}}, "notes": ["with one cell, the barrier is that of the arrangement found, and another search could give a different one", "on this polar face the barrier is rough, as the potential's slope in the semiconductor's middle is followed in a straight line to the face", "every interface is clean and at 0 K; the search lets the outer 3 to 4 Å of each crystal mix, which for a reactive metal can take up most or all of the contact, as that may be only 11 Å thick", "the search is short and can miss the lowest arrangement, and the barriers have no image lowering or band bending", "the k-mesh is shifted to leave out the zone's centre, so states at a band's very edge aren't sampled; a negative barrier means that the Fermi level lies in the band, and its size is rough", "VASP supplied the band edges' small steps from the k-mesh to the true extrema, and the spin–orbit shift", "in choosing the cells, any more or less O than a stoichiometric face has was priced at whichever end of the semiconductor's range of chemical potentials favours it least", "the search could add or remove outer atoms, so the element that meets the contact needn't be the one that usually ends this face"], "caution": "Some of these results are doubtful; see the notes after them.", "electron_barrier_eV": 0.18, "hole_barrier_eV": 2.32, "hse06_band_gap_eV": 2.5, "interface_energy_J_per_m2": 0.47, "interface_energy_with_no_reservoir_J_per_m2": 1.23, "values_are": "means over the cells", "cells_without_a_result": 0, "barrier_standard_error_eV": 0.27, "barrier_standard_error_is": "from the 0.27 eV by which such a contact's cells usually scatter", "chemical_potentials_against_the_elements_eV": {"Zn": -1.64, "O": -1.64, "V": -0.47, "Ga": -0.19}, "cells": [{"contact_face": "(110)", "contact_strains_percent": [5.7, 2.9], "area_angstrom2": 72.7, "formula": "Ga53O68V22Zn64", "electron_barrier_eV": 0.18, "hole_barrier_eV": 2.32, "interface_energy_J_per_m2": 0.47, "rough_electron_barrier_at_the_opposite_face_eV": -0.51, "k_mesh": [6, 2, 1], "largest_force_eV_per_angstrom": 0.092, "relaxation_settled": true, "thickest_mixed_layer_angstrom": 0.0, "contact_atoms": 75, "contact_atoms_over_3.6_angstrom_from_the_semiconductors": 52, "structure_from_the_learned_potential": {"lattice_angstrom": [[0.0, 5.61, 0.0], [-12.955, 0.0, 0.0], [-5.352, -2.561, 38.082]], "species": ["Ga", "Ga", "Ga", "Ga", "V", "V", "V", "V", "Ga", "Ga", "Ga", "Ga", "Ga", "Ga", "Ga", "Ga", "V", "O", "O", "O", "O", "O", "O", "O", "O", "Zn", "Zn", "Zn", "Zn", "Zn", "Zn", "Zn", "Zn", "O", "O", "O", "O", "O", "O", "O", "O", "Zn", "Zn", "Zn", "Zn", "Zn", "Zn", "Zn", "Zn", "O", "O", "O", "O", "O", "O", "O", "O", "Zn", "Zn", "Zn", "Zn", "Zn", "Zn", "Zn", "Zn", "O", "O", "O", "O", "O", "O", "O", "O", "Zn", "Zn", "Zn", "Zn", "Zn", "Zn", "Zn", "Zn", "O", "O", "O", "O", "O", "O", "O", "O", "Zn", "Zn", "Zn", "Zn", "Zn", "Zn", "Zn", "Zn", "O", "O", "O", "O", "O", "O", "O", "O", "Zn", "Zn", "Zn", "Zn", "Zn", "Zn", "Zn", "Zn", "O", "O", "O", "O", "O", "O", "O", "O", "Zn", "Zn", "Zn", "Zn", "Zn", "Zn", "Zn", "Zn", "Zn", "Zn", "Zn", "O", "Zn", "O", "O", "O", "O", "O", "Zn", "O", "Zn", "Zn", "O", "Zn", "V", "O", "O", "Ga", "O", "O", "Ga", "Ga", "Ga", "Ga", "V", "V", "V", "V", "Ga", "Ga", "Ga", "Ga", "Ga", "Ga", "Ga", "Ga", "V", "V", "V", "V", "Ga", "Ga", "Ga", "Ga", "Ga", "Ga", "Ga", "Ga", "Ga", "Ga", "V", "V", "Ga", "Ga", "V", "V", "Ga", "Ga", "Ga", "Ga", "Ga", "Ga", "Ga", "Ga", "V", "V", "V", "V", "Ga", "Ga", "Ga", "Ga", "Ga", "Ga", "Ga", "Ga"], "cartesian_positions_angstrom": [[-2.386, 0.053, -14.638], [-2.562, 2.8, -14.62], [-9.003, 2.796, -14.545], [-8.898, 0.032, -14.539], [-0.209, 4.062, -14.606], [-4.743, 4.397, -14.595], [-0.111, 1.522, -14.542], [-4.848, 1.324, -14.524], [-11.127, 5.533, -13.45], [-6.791, 2.918, -13.434], [-11.19, 2.808, -13.047], [-6.713, -0.003, -13.003], [-3.891, 0.064, -12.545], [-4.37, 2.895, -12.575], [-0.57, 5.602, -12.582], [-1.028, 2.836, -12.548], [-8.977, 4.225, -12.412], [-11.329, 2.735, -10.937], [-9.595, 5.456, -10.888], [-8.207, 2.995, -10.892], [-6.462, 0.1, -10.875], [-3.304, 0.021, -10.715], [-1.539, 2.782, -10.703], [-0.056, 5.568, -10.713], [-4.796, 2.87, -10.693], [-9.681, 1.778, -10.311], [-6.573, 1.984, -10.262], [-11.292, 4.604, -10.232], [-1.692, 4.653, -10.04], [-12.831, 1.822, -10.051], [-3.195, 1.882, -10.034], [-4.972, 4.736, -10.024], [-7.956, 4.769, -9.977], [-9.71, 1.843, -8.309], [-6.497, 1.899, -8.27], [-11.327, 4.654, -8.257], [-1.632, 4.665, -8.114], [-12.931, 1.852, -8.128], [-3.233, 1.877, -8.106], [-4.877, 4.701, -8.104], [-8.077, 4.694, -8.085], [-8.126, 2.78, -7.543], [-11.281, 2.798, -7.54], [-9.749, 0.014, -7.536], [-4.895, 2.804, -7.512], [-12.924, 5.572, -7.508], [-1.593, 2.788, -7.461], [-6.478, 0.079, -7.463], [-3.241, 0.002, -7.452], [-9.726, 0.004, -5.578], [-11.32, 2.804, -5.582], [-6.484, 0.019, -5.524], [-8.108, 2.803, -5.582], [-3.239, 0.003, -5.511], [-4.87, 2.808, -5.557], [0.013, -0.008, -5.555], [-1.609, 2.802, -5.518], [-11.328, 4.664, -4.893], [0.02, 1.863, -4.896], [-8.11, 4.672, -4.905], [-9.714, 1.864, -4.893], [-4.867, 4.675, -4.887], [-6.491, 1.89, -4.883], [-1.609, 4.678, -4.885], [-3.248, 1.882, -4.887], [-11.336, 4.675, -2.929], [0.0, 1.87, -2.929], [-8.097, 4.675, -2.929], [-9.716, 1.87, -2.929], [-4.858, 4.675, -2.929], [-6.478, 1.87, -2.929], [-1.619, 4.675, -2.929], [-3.239, 1.87, -2.929], [-9.716, 0.0, -2.296], [-11.336, 2.805, -2.296], [-6.478, 0.0, -2.296], [-8.097, 2.805, -2.296], [-3.239, 0.0, -2.296], [-4.858, 2.805, -2.296], [0.0, 0.0, -2.296], [-1.619, 2.805, -2.296], [-9.716, 0.0, -0.316], [-11.336, 2.805, -0.316], [-6.478, 0.0, -0.316], [-8.097, 2.805, -0.316], [-3.239, 0.0, -0.316], [-4.858, 2.805, -0.316], [0.0, 0.0, -0.316], [-1.619, 2.805, -0.316], [-11.336, 4.675, 0.316], [0.0, 1.87, 0.316], [-8.097, 4.675, 0.316], [-9.716, 1.87, 0.316], [-4.858, 4.675, 0.316], [-6.478, 1.87, 0.316], [-1.619, 4.675, 0.316], [-3.239, 1.87, 0.316], [-11.336, 4.675, 2.296], [0.0, 1.87, 2.296], [-8.097, 4.675, 2.296], [-9.716, 1.87, 2.296], [-4.858, 4.675, 2.296], [-6.478, 1.87, 2.296], [-1.619, 4.675, 2.296], [-3.239, 1.87, 2.296], [-9.716, 0.0, 2.929], [-11.336, 2.805, 2.929], [-6.478, 0.0, 2.929], [-8.097, 2.805, 2.929], [-3.239, 0.0, 2.929], [-4.858, 2.805, 2.929], [0.0, 0.0, 2.929], [-1.619, 2.805, 2.929], [-9.706, -0.037, 4.961], [-11.306, 2.811, 4.928], [-6.492, 0.002, 4.908], [-8.057, 2.806, 4.917], [-3.282, 0.03, 4.918], [-4.866, 2.809, 4.944], [0.003, -0.003, 4.953], [-1.65, 2.8, 4.881], [-11.336, 4.666, 5.536], [-0.02, 1.916, 5.426], [-8.048, 4.651, 5.575], [-9.662, 1.861, 5.456], [-4.894, 4.682, 5.541], [-6.467, 1.84, 5.576], [-1.682, 4.66, 5.437], [-3.246, 1.888, 5.567], [-3.267, 0.036, 8.081], [-11.284, 2.637, 7.992], [-8.04, 2.751, 8.243], [-9.629, 1.845, 7.449], [-6.426, -0.022, 8.486], [-1.708, 4.657, 7.409], [-4.904, 4.697, 7.533], [-6.465, 1.784, 7.57], [-0.03, 1.999, 7.406], [-8.019, 4.619, 7.593], [-0.184, 0.122, 7.765], [-11.4, 4.644, 7.686], [-9.62, -0.023, 7.993], [-4.85, 2.806, 8.062], [-3.168, 1.922, 7.577], [-1.576, 2.906, 8.353], [-11.815, 4.609, 9.899], [-0.042, 5.968, 9.734], [-10.287, 0.174, 9.872], [-3.381, -0.57, 10.506], [-5.117, 2.727, 10.019], [-10.858, 2.962, 10.007], [-1.26, 3.271, 10.901], [-7.696, 0.151, 10.984], [-7.878, 2.893, 10.889], [-1.362, 0.668, 11.036], [-10.084, 1.61, 11.178], [-5.592, 4.214, 11.243], [-5.511, 1.544, 11.306], [-10.121, 4.42, 11.355], [-12.0, 0.327, 12.587], [-3.554, 3.079, 12.485], [-12.084, 3.124, 12.516], [-3.796, 0.375, 12.84], [-9.239, 2.967, 13.336], [-9.242, 0.26, 13.353], [-6.456, 2.956, 13.32], [-6.397, 0.13, 13.38], [-1.316, 1.8, 13.313], [-1.43, 4.618, 13.289], [-7.852, 1.628, 15.151], [-7.845, 4.417, 15.146], [-12.85, 3.15, 15.101], [-12.84, 0.318, 15.109], [-2.829, 3.158, 15.108], [-2.8, 0.331, 15.165], [-5.539, 3.06, 15.911], [-5.528, 0.251, 15.916], [-10.134, 3.066, 15.919], [-10.139, 0.258, 15.923], [-1.352, 3.086, 17.31], [-1.344, 0.287, 17.336], [-3.658, 1.692, 17.308], [-3.658, 4.48, 17.338], [-7.836, 3.049, 17.354], [-7.831, 0.236, 17.35], [-12.004, 1.688, 17.316], [-12.01, 4.481, 17.306], [-5.524, 3.072, 18.731], [-5.522, 0.271, 18.743], [-10.143, 3.074, 18.744], [-10.144, 0.27, 18.741], [-2.83, 3.072, 19.517], [-2.834, 0.258, 19.515], [-12.828, 3.081, 19.516], [-12.816, 0.263, 19.524], [-7.828, 1.652, 19.549], [-7.838, 4.459, 19.564], [-1.355, 1.66, 21.248], [-1.348, 4.463, 21.339], [-6.282, 3.044, 21.302], [-6.37, 0.229, 21.308], [-9.298, 3.092, 21.309], [-9.368, 0.277, 21.313], [-12.015, 3.065, 22.087], [-11.95, 0.29, 22.035], [-3.7, 3.044, 22.027], [-3.638, 0.265, 22.081]]}, "structure_relaxed_in_r2scan": {"lattice_angstrom": [[0.0, 5.61, 0.0], [-12.955, 0.0, 0.0], [-5.329, -2.616, 38.127]], "species": ["Ga", "Ga", "Ga", "Ga", "V", "V", "V", "V", "Ga", "Ga", "Ga", "Ga", "Ga", "Ga", "Ga", "Ga", "V", "O", "O", "O", "O", "O", "O", "O", "O", "Zn", "Zn", "Zn", "Zn", "Zn", "Zn", "Zn", "Zn", "O", "O", "O", "O", "O", "O", "O", "O", "Zn", "Zn", "Zn", "Zn", "Zn", "Zn", "Zn", "Zn", "O", "O", "O", "O", "O", "O", "O", "O", "Zn", "Zn", "Zn", "Zn", "Zn", "Zn", "Zn", "Zn", "O", "O", "O", "O", "O", "O", "O", "O", "Zn", "Zn", "Zn", "Zn", "Zn", "Zn", "Zn", "Zn", "O", "O", "O", "O", "O", "O", "O", "O", "Zn", "Zn", "Zn", "Zn", "Zn", "Zn", "Zn", "Zn", "O", "O", "O", "O", "O", "O", "O", "O", "Zn", "Zn", "Zn", "Zn", "Zn", "Zn", "Zn", "Zn", "O", "O", "O", "O", "O", "O", "O", "O", "Zn", "Zn", "Zn", "Zn", "Zn", "Zn", "Zn", "Zn", "Zn", "Zn", "Zn", "O", "Zn", "O", "O", "O", "O", "O", "Zn", "O", "Zn", "Zn", "O", "Zn", "V", "O", "O", "Ga", "O", "O", "Ga", "Ga", "Ga", "Ga", "V", "V", "V", "V", "Ga", "Ga", "Ga", "Ga", "Ga", "Ga", "Ga", "Ga", "V", "V", "V", "V", "Ga", "Ga", "Ga", "Ga", "Ga", "Ga", "Ga", "Ga", "Ga", "Ga", "V", "V", "Ga", "Ga", "V", "V", "Ga", "Ga", "Ga", "Ga", "Ga", "Ga", "Ga", "Ga", "V", "V", "V", "V", "Ga", "Ga", "Ga", "Ga", "Ga", "Ga", "Ga", "Ga"], "cartesian_positions_angstrom": [[-2.433, 0.052, -14.694], [-2.543, 2.818, -14.678], [-9.041, 2.813, -14.622], [-8.877, 0.02, -14.617], [-0.212, 4.139, -14.583], [-4.762, 4.343, -14.554], [-0.14, 1.465, -14.541], [-4.828, 1.388, -14.516], [-11.086, 5.526, -13.531], [-6.848, 2.919, -13.506], [-11.206, 2.82, -13.097], [-6.72, -0.02, -13.038], [-3.946, 0.068, -12.567], [-4.453, 2.89, -12.531], [-0.489, 5.614, -12.54], [-0.988, 2.835, -12.579], [-8.99, 4.233, -12.415], [-11.332, 2.734, -10.939], [-9.564, 5.452, -10.88], [-8.225, 2.994, -10.877], [-6.454, 0.098, -10.857], [-3.289, 0.028, -10.76], [-1.55, 2.79, -10.746], [-0.032, 5.569, -10.676], [-4.816, 2.875, -10.653], [-9.691, 1.774, -10.332], [-6.59, 1.974, -10.273], [-11.264, 4.597, -10.233], [-1.687, 4.651, -10.047], [-12.84, 1.844, -10.052], [-3.191, 1.881, -10.043], [-4.948, 4.759, -10.015], [-7.936, 4.758, -9.967], [-9.71, 1.838, -8.306], [-6.502, 1.898, -8.261], [-11.316, 4.651, -8.247], [-1.631, 4.665, -8.114], [-12.931, 1.857, -8.121], [-3.229, 1.876, -8.108], [-4.87, 4.706, -8.089], [-8.07, 4.69, -8.065], [-8.129, 2.776, -7.547], [-11.276, 2.796, -7.545], [-9.74, 0.013, -7.538], [-4.894, 2.804, -7.527], [-12.917, 5.573, -7.525], [-1.593, 2.791, -7.465], [-6.473, 0.081, -7.462], [-3.233, 0.006, -7.453], [-9.723, 0.002, -5.566], [-11.318, 2.802, -5.573], [-6.481, 0.017, -5.511], [-8.107, 2.799, -5.572], [-3.234, 0.002, -5.502], [-4.867, 2.806, -5.555], [0.016, -0.009, -5.555], [-1.607, 2.8, -5.511], [-11.327, 4.663, -4.902], [0.023, 1.861, -4.906], [-8.106, 4.67, -4.913], [-9.713, 1.862, -4.899], [-4.862, 4.673, -4.896], [-6.487, 1.89, -4.891], [-1.603, 4.678, -4.894], [-3.246, 1.882, -4.895], [-11.336, 4.675, -2.929], [0.0, 1.87, -2.929], [-8.097, 4.675, -2.929], [-9.716, 1.87, -2.929], [-4.858, 4.675, -2.929], [-6.478, 1.87, -2.929], [-1.619, 4.675, -2.929], [-3.239, 1.87, -2.929], [-9.716, 0.0, -2.296], [-11.336, 2.805, -2.296], [-6.478, 0.0, -2.296], [-8.097, 2.805, -2.296], [-3.239, 0.0, -2.296], [-4.858, 2.805, -2.296], [0.0, 0.0, -2.296], [-1.619, 2.805, -2.296], [-9.716, 0.0, -0.316], [-11.336, 2.805, -0.316], [-6.478, 0.0, -0.316], [-8.097, 2.805, -0.316], [-3.239, 0.0, -0.316], [-4.858, 2.805, -0.316], [0.0, 0.0, -0.316], [-1.619, 2.805, -0.316], [-11.336, 4.675, 0.316], [0.0, 1.87, 0.316], [-8.097, 4.675, 0.316], [-9.716, 1.87, 0.316], [-4.858, 4.675, 0.316], [-6.478, 1.87, 0.316], [-1.619, 4.675, 0.316], [-3.239, 1.87, 0.316], [-11.336, 4.675, 2.296], [0.0, 1.87, 2.296], [-8.097, 4.675, 2.296], [-9.716, 1.87, 2.296], [-4.858, 4.675, 2.296], [-6.478, 1.87, 2.296], [-1.619, 4.675, 2.296], [-3.239, 1.87, 2.296], [-9.716, 0.0, 2.929], [-11.336, 2.805, 2.929], [-6.478, 0.0, 2.929], [-8.097, 2.805, 2.929], [-3.239, 0.0, 2.929], [-4.858, 2.805, 2.929], [0.0, 0.0, 2.929], [-1.619, 2.805, 2.929], [-9.686, 0.009, 4.913], [-11.319, 2.799, 4.885], [-6.5, 0.023, 4.902], [-8.086, 2.836, 4.913], [-3.278, 0.042, 4.906], [-4.877, 2.825, 4.933], [-0.015, 0.027, 4.9], [-1.648, 2.817, 4.874], [-11.328, 4.681, 5.455], [-0.018, 1.927, 5.494], [-8.07, 4.683, 5.619], [-9.688, 1.886, 5.533], [-4.897, 4.708, 5.558], [-6.499, 1.867, 5.592], [-1.661, 4.68, 5.473], [-3.245, 1.907, 5.576], [-3.232, 0.068, 8.095], [-11.331, 2.802, 8.096], [-8.115, 2.818, 8.3], [-9.696, 1.888, 7.515], [-6.464, 0.034, 8.478], [-1.672, 4.694, 7.426], [-4.907, 4.753, 7.541], [-6.528, 1.852, 7.566], [-0.036, 2.001, 7.454], [-8.077, 4.693, 7.615], [-0.048, 0.083, 7.84], [-11.369, 4.672, 7.414], [-9.75, -0.004, 8.05], [-4.889, 2.848, 8.056], [-3.199, 1.955, 7.573], [-1.581, 2.921, 8.366], [-12.07, 4.543, 10.541], [-0.05, 5.898, 9.76], [-10.443, -0.027, 9.925], [-3.336, -0.674, 10.474], [-5.194, 2.787, 9.993], [-11.023, 2.973, 10.076], [-1.288, 3.141, 10.965], [-7.615, 0.101, 10.986], [-7.849, 2.725, 10.944], [-1.348, 0.612, 11.05], [-10.115, 1.408, 11.193], [-5.514, 4.204, 11.307], [-5.489, 1.592, 11.297], [-9.89, 4.218, 11.243], [-11.934, 0.284, 12.73], [-3.522, 3.021, 12.511], [-11.916, 2.976, 12.726], [-3.748, 0.285, 12.811], [-9.223, 2.889, 13.361], [-9.231, 0.144, 13.346], [-6.435, 2.927, 13.351], [-6.359, 0.117, 13.392], [-1.359, 1.734, 13.354], [-1.333, 4.56, 13.233], [-7.799, 1.562, 15.157], [-7.799, 4.354, 15.158], [-12.791, 3.066, 15.129], [-12.799, 0.217, 15.141], [-2.767, 3.093, 15.132], [-2.78, 0.25, 15.169], [-5.544, 3.001, 15.972], [-5.506, 0.202, 15.939], [-10.12, 3.002, 15.907], [-10.102, 0.184, 15.914], [-1.304, 3.014, 17.342], [-1.327, 0.217, 17.354], [-3.649, 1.655, 17.292], [-3.642, 4.406, 17.286], [-7.837, 2.992, 17.391], [-7.808, 0.186, 17.382], [-11.965, 1.593, 17.316], [-11.961, 4.434, 17.325], [-5.487, 3.017, 18.77], [-5.473, 0.216, 18.781], [-10.149, 3.006, 18.793], [-10.128, 0.212, 18.768], [-2.84, 3.026, 19.512], [-2.861, 0.208, 19.515], [-12.752, 3.023, 19.533], [-12.768, 0.207, 19.53], [-7.812, 1.603, 19.594], [-7.808, 4.415, 19.6], [-1.345, 1.611, 21.238], [-1.348, 4.418, 21.311], [-6.217, 3.015, 21.288], [-6.282, 0.2, 21.308], [-9.368, 3.03, 21.306], [-9.416, 0.217, 21.299], [-11.968, 3.023, 22.041], [-11.965, 0.24, 22.014], [-3.662, 2.997, 21.997], [-3.659, 0.215, 22.026]]}}], "notes_on_the_results": {"notes": ["at electron barriers under 0.37 eV the Fermi level is inside r²SCAN's own conduction band, whose electrons may hold the barrier up", "the search could add or remove atoms at the chemical potentials given, as if from a reservoir, and the interface energy includes what that gained; had the two crystals been their only source, with pure elements left over, the same cells would give 1.23 J/m², or less if those elements reacted in turn"]}, "run_times": ["structure search with the learned potential PET-MAD (207 atoms): 1,146 s on 16 vCPUs (AMD EPYC).", "r²SCAN relaxation in our DFT code (207 atoms): 462 s on 16 vCPUs (AMD EPYC).", "r²SCAN single point in our DFT code (207 atoms): 373 s on 60 vCPUs (Intel Xeon)."]}